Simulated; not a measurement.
{"formula": "KTe3O6F", "space_group": "R-3", "property": "band gap", "method": {"name": "HSE06, without phonons or spin–orbit coupling, but for the values that name the coupling", "program": "dft"}, "notes": ["HSE06's band edges were sought on its k-mesh, at points where the ground state's bands lie at or near their edges, and where its own levels pointed to a narrower gap. So a place that symmetry doesn't fix is usually taken from those bands, and is only rough.", "The change that spin–orbit coupling makes to the gap is from HSE06 made self-consistent with it.", "Coordinates of k are in the reciprocal axes of the conventional cell."], "structure": {"cell": {"a": 9.461, "c": 14.125}, "sites": [["K", "6c", 0, 0, 0.1541], ["Te", "18f", 0.018, 0.2649, 0.6291], ["O", "18f", 0.0343, 0.4749, 0.6213], ["O", "18f", 0.0363, 0.5705, 0.9204], ["F", "6c", 0, 0, 0.3431]], "relaxed_in": "r²SCAN", "starting_structure": "a measured one from the Crystallography Open Database"}, "values": {"band_gap_eV": 4.47, "gap_type": "indirect, but nearly direct", "valence_top_at": "zone-boundary point k = (0, 0, 1.5)", "conduction_bottom_at": "near k = (0.15, 0.16, 0)", "least_direct_gap_eV": 4.49, "least_direct_gap_at": "zone-boundary point k = (0, 0, 1.5)", "band_gap_with_spin_orbit_eV": 4.42, "least_direct_gap_with_spin_orbit_eV": 4.45}, "ground_state": {"method": "r²SCAN", "program": "dft", "energy_above_hull_meV_per_atom": 0, "band_gap_eV": 3.68, "band_gap_with_spin_orbit_eV": 3.63, "magnetic_order": "none"}, "notes_on_the_results": {"on_the_method": {"known_error": "In our tests on crystals other than halides to which it gave 4 to 6 eV, HSE06 missed 14 measured band gaps by 0.4 eV on average, nearly always too narrow, and 28 edges of absorption by as much, either way."}}, "run_times": {"this_property": ["HSE06 single point with band energies, 2 runs (22 atoms, 3×3×3 k-mesh): 38 s (bands at 5 k-points) and 41 s (bands at 2 k-points) on 16 vCPUs (AMD EPYC).", "HSE06+SOC single point with band energies (22 atoms, 3×3×3 k-mesh, bands at 2 k-points): 4.7 min on 16 vCPUs (AMD EPYC).", "Together these used 95 vCPU-minutes."]}}